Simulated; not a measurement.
{"formula": "CaRuCu", "space_group": "Imma", "property": "orbital make-up of the electronic states", "method": {"name": "r²SCAN, with Löwdin's projections of the states", "program": "our DFT code", "known_error": "In our tests on 61 crystals, our DFT code and VASP agreed within 0.05 eV on a centre and 1 point on a share nine times in ten, but another choice of orbitals often changes a share by 10 to 60% of itself, and typically moves a centre by 0.1 eV, or by 0.3 for an early metal's d and 0.7 for a metal's p."}, "notes": ["Our DFT code projects the states on free atoms' orbitals, made orthogonal by Löwdin's method, and our own script averages over energy, so counts and shares are approximate.", "A shell's centre is the mean energy of the middle 80% of its filled states, over all its element's atoms, and its marks are the means around their 10% and 90% points. Its count includes its share of the bonds, so a formally empty shell has one too.", "Energies are from the Fermi level, and states are counted down to −12 eV. A shell may have gaps between its marks, so its centre is a mean and needn't be a level. Weight in a distant band can pull a mark far out, and the centre too.", "Densities of states are of both spins, and are converged to about 5%, except beside narrow peaks and in dips. Those at the Fermi level are averaged over about 0.1 eV, so beside a steep edge they take in its tail.", "The rest of the states lies in shells that aren't named, such as most elements' outer s, or in no orbital, as between the atoms. Most metals' empty p shells aren't projected on, so their neighbours' counts and shares take in part of that weight.", "The empty d shell of Ca is projected on for the shares, and not for the counts.", "The d shell of Ca is wide enough to take in part of the neighbours' states, so its weight at the Fermi level can be too high."], "values": {"filled_shells": {"Ru 4d": {"electrons_per_atom": 7.7, "centre_eV": -2.15, "lower_mark_eV": -4.2, "upper_mark_eV": -0.6}, "Cu 3d": {"electrons_per_atom": 9.8, "centre_eV": -2.98, "lower_mark_eV": -3.7, "upper_mark_eV": -1.8}}, "states_at_the_fermi_level_per_eV_per_atom": 0.43, "mean_states_per_eV_per_atom_in_ranges_from_the_fermi_level": {"−1.5 to 0 eV": 0.97, "−0.3 to 0 eV": 0.47, "0 to 0.3 eV": 0.38, "0 to 1.5 eV": 0.57}, "shares_at_the_fermi_level_percent": {"Ru 4d": 56, "Ca 3d": 13, "Cu 3d": 9, "the rest": 22}, "states_at_the_fermi_level_per_eV_per_atom_of_its_element": {"Ca 3d": 0.16, "Ru 4d": 0.71, "Cu 3d": 0.12}}, "structure": {"cell": {"a": 4.948, "b": 5.373, "c": 7.721}, "sites": [["Ca", "4e", 0, 0.25, 0.6184], ["Ru", "4c", 0.25, 0.25, 0.25], ["Cu", "4a", 0, 0, 0]], "relaxed_in": "r²SCAN", "starting_structure": "a calculated one from the Alexandria database"}, "ground_state": {"method": "r²SCAN", "program": "our DFT code", "energy_above_hull_meV_per_atom": 4, "magnetic_order": "none"}, "notes_on_the_results": {"notes": ["Within 1.5 eV of the Fermi level the density of states, per eV and atom and averaged over about 0.1 eV, is highest (1.71) at −0.90 eV. Within 1.5 eV of the Fermi level it is lowest (0.32) at +0.30 eV."]}, "run_times": {"this_property": ["Our DFT code, r²SCAN single point with density of states, 2 runs (6 atoms, 10×10×10 k-mesh, 18×18×18 k-mesh for the density of states): 39 to 51 s each on 16 vCPUs (Intel Xeon).", "Of these, the runs added for the analysis of the shells (methods run: r²SCAN) used 10 vCPU-minutes.", "Of these, the runs added for the analysis of the Fermi level (methods run: r²SCAN) used 14 vCPU-minutes.", "A calculation may also rest on runs that weren't added for it."]}}